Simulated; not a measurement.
{"formula": "Ba3Cu2Sc2O5S2", "space_group": "I4/mmm", "property": "Seebeck coefficient against doping and temperature", "of": {"carriers": "holes"}, "method": {"name": "Boltzmann equation at a constant relaxation time, on r²SCAN's bands with spin–orbit coupling", "program": "The DFT code and BoltzTraP2 26.3.1", "known_error": "In our only tests with gaps over 1 eV in r²SCAN, on three oxides and TiCoSb, whose gaps reach 2.2 eV, it fell short of all 14 measured coefficients, typically by a third. Our checks add no k-points between the lines that a note describes, so a value can occasionally be off by several times what they show, above all where many bands cross near an edge, as in a supercell."}, "notes": ["Each mass is that of one parabolic band with as many holes and the same conductivity or Seebeck coefficient.", "While one sign of carrier conducts, the coefficient depends on how the relaxation time changes with energy, and not on its length. The second set of values has scattering in proportion to the density of states, which in doped crystals missed measurements by more, nearly always falling short, and sometimes had the wrong sign.", "The highest power factor is sought among the dopings of 10¹⁷ to 10²¹ per cm³ that give the coefficient the carriers' own sign, and leave the Fermi level within 0.5 eV of the gap.", "Doping only moves the Fermi level in the static crystal's bands, which is crude at 10²¹ per cm³. Phonon drag and polarons are left out, and whether the crystal can be so doped or so heated isn't calculated.", "The remaining notes are on the crystal's structure and ground state.", "r²SCAN puts Cu's and Ag's filled d levels too high, so such a compound's gap is typically 0.8 to 1.5 eV too narrow, and can close."], "caution": "Some of these results are doubtful; see the notes after them.", "values": {"net_doping_per_cm3": [1e+18, 1e+19, 1e+20, 1e+21], "seebeck_coefficient_microvolt_per_K": {"300 K": [611, 413, 219, 49], "600 K": [677, 479, 281, 91], "900 K": [715, 517, 319, 128]}, "seebeck_coefficient_with_scattering_by_density_of_states_microvolt_per_K": {"300 K": [582, 384, 197, 37], "600 K": [655, 457, 260, 67], "900 K": [687, 489, 290, 91]}, "seebeck_coefficient_by_axis_microvolt_per_K": {"a": {"300 K": [611, 413, 219, 49], "600 K": [677, 479, 281, 91], "900 K": [715, 516, 318, 127]}, "c": {"300 K": [null, null, null, 138], "600 K": [null, null, null, 369], "900 K": [959, 760, 558, 321]}}, "conductivity_over_relaxation_time_1e18_per_ohm_m_s": {"300 K": [0.017, 0.17, 1.7, 16], "600 K": [0.016, 0.16, 1.6, 15], "900 K": [0.015, 0.15, 1.5, 13]}, "conductivity_over_relaxation_time_by_axis_1e18_per_ohm_m_s": {"a": {"300 K": [0.026, 0.26, 2.6, 24], "600 K": [0.025, 0.25, 2.4, 22], "900 K": [0.022, 0.22, 2.2, 19]}, "c": {"300 K": [null, null, null, 0.0054], "600 K": [null, null, null, 0.019], "900 K": [2.3e-05, 0.00023, 0.0025, 0.044]}}, "fermi_level_below_the_valence_band_top_eV": {"300 K": [-0.12, -0.06, 0.0, 0.15], "600 K": [-0.29, -0.17, -0.05, 0.14], "900 K": [-0.48, -0.3, -0.12, 0.11]}, "conductivity_mass_in_electron_masses": {"300 K": [1.6, 1.6, 1.6, 1.8], "600 K": [1.7, 1.7, 1.7, 1.9], "900 K": [1.9, 1.9, 1.9, 2.2]}, "seebeck_mass_in_electron_masses": {"300 K": [2.5, 2.5, 2.4, 1.7], "600 K": [2.1, 2.1, 2.0, 1.6], "900 K": [1.9, 1.9, 1.8, 1.6]}, "highest_power_factor_over_relaxation_time_1e10_W_per_m_K2_s": {"300 K": 9.2, "600 K": 17, "900 K": 23}, "doping_at_that_power_factor_per_cm3": {"300 K": 2e+20, "600 K": 4e+20, "900 K": 5e+20}, "seebeck_coefficient_at_that_power_factor_microvolt_per_K": {"300 K": 158, "600 K": 174, "900 K": 179}, "gap_of_these_bands_eV": 2.0}, "structure": {"cell": {"a": 4.136, "c": 27.257}, "sites": [["Ba", "2a", 0, 0, 0], ["Ba", "4e", 0, 0, 0.1462], ["Cu", "4d", 0, 0.5, 0.25], ["Sc", "4e", 0, 0, 0.4272], ["O", "2b", 0, 0, 0.5], ["O", "8g", 0, 0.5, 0.0832], ["S", "4e", 0, 0, 0.2969]], "relaxed_in": "r²SCAN", "starting_structure": "a calculated one from the Open Quantum Materials Database"}, "ground_state": {"method": "r²SCAN", "program": "dft", "energy_above_hull_meV_per_atom": 27, "magnetic_order": "none"}, "notes_on_the_results": {"notes": ["The bands have a gap of 2.00 eV, against a gap of 2.02 eV without spin–orbit coupling.", "The sums count the calculated bands' states within 1.2 eV of the band edges, with BoltzTraP2's limit on the Fermi function's argument (fd._FD_XMAX) set to 60. For the second set, our script finds the mean squared velocity at each energy in bins of 0.005 meV, on up to eight randomly shifted k-meshes.", "BoltzTraP2 interpolated the bands from 153 k-points that symmetry leaves distinct, and misses further points near the edges by about 1 meV. The crystal's lattice planes lie up to 13.6 Å apart, so each k-point near a band edge was put on a line of 12 across the zone, at right angles to those planes. As a check, the sums were repeated with lines of half as many, and with a Fourier series that is smoother from one line to the next, each time with other random shifts. That changes the given tables of Seebeck coefficients and conductivities by 5% or less, with a coefficient's size taken as at least 86 μV/K and at most 500. Any that it changes by over 5%, or doesn't give, is null, as is an axis's coefficient wherever its conductivity is. So is any mass or power factor that rests on one, or itself changes by over 10%, or whose best doping isn't settled.", "The values without an axis are for grains of all orientations side by side. It can conduct under 5% as well along c as it does at best, so the coefficient there is of little use."]}, "run_times": {"this_property": ["r²SCAN+SOC single point with band energies, 3 runs (14 atoms, 49 k-points): from 19 s (bands at 30 k-points) to 34 s (bands at 43 k-points) on 16 vCPUs (Intel Xeon), summing to 76 s.", "r²SCAN+SOC single point with band energies (14 atoms, 49 k-points, bands at 103 k-points): 4.4 min on 4 vCPUs (Intel Xeon).", "BoltzTraP2, band interpolation and Boltzmann transport, 3 runs (14 atoms, 12 bands): from 18 s (153 irreducible k-points) to 20 s (90 irreducible k-points) on 4 vCPUs (AMD EPYC), summing to 58 s.", "Together these used 42 vCPU-minutes."]}}